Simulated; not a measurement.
{"formula": "Ca4PtZn", "space_group": "C2/c", "property": "optical response and colour of a metal", "method": {"name": "r²SCAN", "program": "dft", "known_error": "In our tests on 21 metals, its reflectance near 633 nm missed the measured one by 4 percentage points in the median, but by 19 to 28 in copper, TiN and AuAl₂, and in an earlier test by 38 in VN."}, "notes": ["The spectrum is that of independent particles, without local fields or spin–orbit coupling. The free electrons' damping isn't calculated, but taken as 0.1 eV. The transitions between bands are smeared by 0.1 eV, and their lifetimes, which would smooth peaks and dips, are left out.", "A reflectance is a flat surface's at normal incidence, and the colour is that of its mirror reflection in daylight. They and ε are means over polarisations. The film is free-standing and has that mean ε, and the sunlight is AM1.5G. The sphere is far smaller than the wavelength, and a value for a range is a mean over photon energy.", "The lowest plasmon is taken as the first energy at which ε₁ rises through zero with an ε₂ under 2, or under 5 if that zero is sharp. The strongest peak of energy loss can lie far higher. Over 8 eV ε₁ often grazes zero, so the plasmon can be many eV wide, and another zero could have counted. Its energy hasn't been tested against measurement."], "structure": {"cell": {"a": 9.375, "b": 13.599, "c": 6.658, "beta": 122.35}, "sites": [["Ca", "8f", 0.118, 0.1729, 0.0874], ["Ca", "8f", 0.2077, 0.4382, 0.2807], ["Pt", "4e", 0, 0.0022, 0.25], ["Zn", "4e", 0, 0.6361, 0.25]], "relaxed_in": "r²SCAN", "starting_structure": "a calculated one from the Alexandria database"}, "values": {"unscreened_plasma_energy_of_free_electrons_eV": 2.89, "least_unscreened_plasma_energy_over_polarisations_eV": 2.53, "polarisation_of_plasmon_and_onset": "in the direction in which the crystal conducts best", "lowest_plasmon_eV": 10.1, "interband_onset_eV": null, "reflectance_percent": {"450 nm": 61, "550 nm": 71, "633 nm": 71, "650 nm": 71}, "permittivity_at_633_nm": {"ε1": -10, "ε2": 8.1}, "interband_ε2": {"0.5 eV": 84, "0.75 eV": 58, "1 eV": 32, "1.25 eV": 21, "1.5 eV": 14, "2 eV": 7.6, "3 eV": 2.3, "5 eV": 3.7}, "plasmonic_quality_−ε1/ε2_at_633_nm": 1.3, "colour_CIELAB": {"L*": 87, "a*": -3, "b*": 8, "C*": 8}, "sunlight_absorbed_by_an_opaque_piece_percent": 30, "daylight_through_a_10_nm_film_percent": 50, "width_of_hyperbolic_range_eV": 0.0, "absorption_of_a_small_sphere_in_water_um2_per_um3": {"400 to 700 nm": 56, "700 to 1350 nm": 5.3}, "mean_interband_ε2_from_800_to_2500_nm": 38}, "ground_state": {"method": "r²SCAN", "program": "dft", "energy_above_hull_meV_per_atom": 56, "magnetic_order": "none"}, "notes_on_the_results": {"notes": ["The free electrons' plasma energy is 2.89 eV (3.2 at 53° from c, 2.9 at 21° from a and 2.5 along b). The plasmon is given for light polarised in the direction in which the crystal conducts best. That polarisation's ε₁ first rises through zero at 3.57 eV, but with an ε₂ of 3.1 that is too damped to count as a plasmon. With such a loss a zero counts only if its width is under a fifth of its energy, and this one's width is 2.17 eV. The lowest zero that is sharp, or has little loss, is the plasmon at 10.10 eV.", "Up to 8 eV, the mean ε₂ of the transitions between bands has a local peak of 4.0 at 4.2 eV. For light polarised in the direction in which the crystal conducts best, the ε₂ of the transitions between bands is already over 1 at 0.3 eV, the lowest energy that is looked at, so no onset is given. A clear window, in which it stays under 1 just above the plasmon, is looked for only where the plasmon lies under 5 eV.", "At 633 nm, depending on the polarisation, the reflectance runs from 68 to 75%, a contrast of 7 points.", "Between 0.5 and 5 eV, a small sphere of it in water absorbs with its most prominent peak at 2.88 eV, where its cross-section for each volume is 114 μm² per μm³ and ε is −3.0 + 2.2i for the polarisation that absorbs most. The sphere's plasmon needs ε₁ near −3.5 and a small ε₂.", "From 3.29 eV to 4.59 eV, ε₁ is negative for one polarisation and positive for another, and that is the widest of several such stretches. But to count as hyperbolic it has to be larger in size than ε₂ in both, and no such range is 0.05 eV wide. Within that stretch it comes nearest at 4.08 eV, where ε is −0.81 + 2.9i at 5° from c and 1.3 + 4.4i nearly perpendicular to the bc plane."]}, "run_times": {"this_property": ["r²SCAN single point with independent-particle optics (12 atoms, 160 k-points, 220 bands, k·p interpolation between the k-points): 77 s on 16 vCPUs (AMD EPYC)."]}}